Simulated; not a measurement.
{"formula": "Co2Te", "space_group": "Cmcm", "property": "magnetic moments under pressure", "method": {"name": "r²SCAN+rVV10, from cells of slightly less and more volume with the shape and atoms relaxed, at 0 K", "program": "dft", "known_error": "In our tests of r²SCAN on three strongly magnetic metals, the net moment's fall with pressure was within 12% of the measured one in two of them, but three times too small in YFe₂, and in 29 crystals whose d ln m/d ln V was 1 or more, another meta-GGA found no magnetic order in half, and typically differed by a factor of two in the rest."}, "notes": ["Its molecules, chains or layers are only weakly bound to one another, so the modulus, and any slope per GPa, is rough.", "The values leave out spin–orbit coupling.", "The remaining notes are on the crystal's structure and ground state.", "r²SCAN+rVV10 can give a metal moments that are too large, or that the real one lacks, and can choose the wrong order.", "r²SCAN puts the magnetic metals Cr, Fe and Co too low in energy beside many of their compounds, so this crystal's energy above the hull may be too high."], "caution": "The crystal's structure or ground state is in some doubt; see the notes after the results.", "structure": {"cell": {"a": 3.657, "b": 16.057, "c": 3.665}, "sites": [["Co", "4c", 0, 0.045, 0.25], ["Co", "4c", 0, 0.4522, 0.25], ["Te", "4c", 0, 0.6586, 0.25]], "relaxed_in": "r²SCAN+rVV10", "starting_structure": "a calculated one from the Alexandria database"}, "values": {"log_moment_slope_with_log_volume": 0.29, "hydrostatic_bulk_modulus_GPa": 37.8}, "ground_state": {"method": "r²SCAN+rVV10", "program": "dft", "energy_above_hull_meV_per_atom": 133, "magnetic_order": "ferromagnetic", "kind_of_order_is_decided_in_this_method": false}, "notes_on_the_results": {"notes": ["With 2% less and more volume (steps of 0.02 in ln V), and the shape and atoms relaxed, in the same magnetic order, the pressure changes by +0.83 and −0.68 GPa, which is a bulk modulus of 37.8 GPa. Each 1% of volume changes a by 0.17%, b by 0.68% and c by 0.14%.", "The integral of the spin density's size, which is 1.28 μB per atom, changes by −0.60% when squeezed and by +0.57% when stretched, so d ln m/d ln V is 0.29. The net moment changes by −0.018 and +0.017 μB per formula unit.", "The remaining notes are on the crystal's structure and ground state.", "The magnetic order is undecided, since the lowest states are too close to rank with confidence."]}, "run_times": {"this_property": ["r²SCAN+rVV10 relaxation in a fixed cell, 8 runs (6 atoms, 800 k-points, spin-polarised): from 13 s (3 steps) to 53 s (4 steps) on 16 vCPUs, summing to 3.2 min."]}}